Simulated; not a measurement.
{"formula": "WPd3Pt4", "space_group": "I4/mmm", "property": "plasma frequency and Fermi velocity", "method": {"name": "r²SCAN", "program": "The DFT code and BoltzTraP2 26.3.1", "known_error": "In our tests on 28 metals, its plasma frequencies missed the measured ones by 13% in the median and were mostly too high, most of all in the magnets Fe and FeSn, at 1.7 and 2.6 times the measured."}, "notes": ["BoltzTraP2 interpolated the bands from 1066 irreducible k-points. The sums over the Fermi surface are at 300 K, without spin–orbit coupling. The plasma frequency is Drude's, unscreened. All electrons are taken to have one mean free path λ, which isn't calculated. Correlations that make electrons heavier are left out."], "structure": {"cell": {"a": 3.946, "c": 15.561}, "sites": [["W", "2a", 0, 0, 0], ["Pd", "2b", 0, 0, 0.5], ["Pd", "4e", 0, 0, 0.2523], ["Pt", "8g", 0, 0.5, 0.1195]], "relaxed_in": "r²SCAN", "starting_structure": "a calculated one from the Alexandria database"}, "values": {"plasma_frequency_eV": 3.94, "rms_fermi_velocity_1e5_m_per_s": 3.84, "resistivity_times_mean_free_path_1e-16_ohm_m2": 13.7, "lowest_plasma_frequency_eV": 3.63, "highest_plasma_frequency_eV": 4.09, "resistivity_times_mean_free_path_along_best_axis_1e-16_ohm_m2": 13.0, "resistivity_times_mean_free_path_along_worst_axis_1e-16_ohm_m2": 15.1}, "ground_state": {"method": "r²SCAN", "program": "dft", "energy_above_hull_meV_per_atom": 21, "magnetic_order": "none"}, "notes_on_the_results": {"notes": ["The plasma frequency is 4.09 eV in the ab plane and 3.63 along c, with a root mean square of 3.94. On their own k-mesh, these sums have 0.61 states per eV and atom at the Fermi level.", "The resistivity times λ is 13.0 × 10⁻¹⁶ Ω m² in the ab plane and 15.1 along c, with a harmonic mean of 13.7."]}, "run_times": {"this_property": ["r²SCAN single point with band energies, 2 runs (8 atoms, 400 k-points): 14 s (bands at 65 k-points) and 22 s (bands at 161 k-points) on 4 vCPUs (AMD EPYC).", "r²SCAN single point with band energies, 5 runs (8 atoms, 400 k-points): from 9 s (bands at 387 k-points) to 21 s (bands at 1,066 k-points) on 16 vCPUs (AMD EPYC), summing to 63 s.", "BoltzTraP2, band interpolation and Boltzmann transport, 4 runs (8 atoms, 8 bands): from 4 s (65 irreducible k-points) to 13 s (1,066 irreducible k-points) on 4 vCPUs (AMD EPYC), summing to 28 s.", "Together these used 21 vCPU-minutes."]}}